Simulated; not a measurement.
{"material": "amorphous SiO₂/largely crystalline HfO₂ with an oxide layer of 75% In and 25% Sr", "family": "dipole layers between amorphous silica and largely crystalline hafnia", "design": {"dopant": "In", "codopant": "Sr", "share": 25}, "added_cations_1e14_per_cm2": {"In": 5.44, "Sr": 1.81}, "method": "Learned potentials made this structure. NEP89 quenched the two films, and PET-MAD relaxed them, and then, with every mass set to 25 u, melted the middle of the stack at 5000 K, held it at 3200 K for 4.5 ps, cooled it to 1400 K in 9 ps and then to 100 K, and relaxed it. r²SCAN at 500 eV (PAW, Γ point, dipole correction) then relaxed it for up to 12 steps, towards 0.12 eV/Å. Atoms tagged 0 stayed where the potentials put them, and those tagged 2 moved as one body. The undoped stacks' and crystalline oxides' values were calculated beforehand in the DFT code, with the same PAW files. A threshold shift is the vacuum step of a blank, which is the same stack with a layer of HfO₂, less this stack's.", "check_against_measurements": "This method missed its check: for six elements, differences between mean shifts were 0.32 V off, where 0.25 was allowed and predicting no change gives 0.44. That supports a large change's direction, and not its size. The other quantities are unchecked. No measured shift was compared for In. Measured with Sr alone, in other stacks: the most negative of five caps of unknown dose (Kirsch et al., Applied Physics Letters, 2008), whose shifts were 0.25 to 0.6 V in size (Sivasubramani et al., VLSI Symposium 2007).", "limits": "There is no silicon channel, gate metal or fixed charge, and the layer was put at the interface by hand. The potentials have no explicit long-range electrostatics. PET-MAD's energies favour large dipoles more than r²SCAN's do, so it probably exaggerates differences between layers. The slab's free faces can set its gap. The melt's height is fixed by an assumed volume for each oxide, which the added thickness mostly repeats.", "note": "This is one small glass. Its step scatters from glass to glass by 0.6 to 1.2 V, depending on the layer, so only the mean of many is a prediction. A state's shares are as the DFT code divides it among the atoms, and another division would give other shares.", "zero_of_the_shifts": "The blank only adds HfO₂ to HfO₂, which should shift nothing, yet its vacuum step lies 0.26 ± 0.05 V from that of the stack with no layer, for an unknown cause. So the zero of these shifts is unsure by about that much, and those from the blank were mostly more negative than the measured ones.", "threshold_shift_of_all_cells_V": {"mean": -0.549, "standard_error": 0.076, "cells": 127, "mean_from_the_stack_with_no_layer": -0.278}, "r2SCAN": {"vacuum_step_hafnia_less_silica_eV": -1.861, "slab_gap_eV": 2.585, "highest_filled_state_shares": {"O": 0.95, "Si": 0.04, "Hf": 0.0, "In": 0.0, "Sr": 0.01}, "lowest_empty_state_shares": {"O": 0.55, "Si": 0.02, "Hf": 0.09, "In": 0.33, "Sr": 0.01}, "threshold_shift_V": 0.845, "largest_force_left_eV_per_angstrom": 0.075, "dopants": {"In": {"effective_coordination_number": 4.51, "oxygen_bond_angstrom": 2.105, "share_of_its_oxygens_on_Si": 0.46, "share_of_its_oxygens_on_Hf": 0.58}, "Sr": {"effective_coordination_number": 4.64, "oxygen_bond_angstrom": 2.504, "share_of_its_oxygens_on_Si": 0.8, "share_of_its_oxygens_on_Hf": 0.2}}, "Si_O_Si_bridges": 41, "oxygens_on_one_Si": 14, "O_O_bonds": 0}, "structure_from_the_learned_potentials": {"cell_angstrom": [10.5, 10.5, 29.0], "elements": "O Si O O O Si Si Si Si O O Si O O O O Si O O O O O O Si O Si O O O O O Si O O O O Si O O Si O O Si O Si Si O O O Si Si Si Si O Si Si O Si O O O Si Si O O O O O O O O O O Hf O O O Hf Hf Hf O O O Hf O O O O Hf Hf Hf Hf O Hf Hf O O O O O Hf Hf O O O Hf Hf Hf O O O O O O O Hf O O O O O O O Hf O O Hf Hf Hf O O Hf O O O O Hf O O O O O O Hf In O O O O In In In O Sr O O O O In Sr In O O", "tags": "1001110111111100000110001101011101111010101110000101000111010000011100012222111221212111111121221122212122212222111211122112121221112211221122121111111111111111111", "positions_angstrom": [[3.135, 9.993, 11.73], [4.524, 10.298, 5.809], [1.972, 4.996, 6.355], [3.073, 0.244, 9.382], [2.804, 5.782, 12.693], [9.81, 4.79, 14.347], [3.104, 3.962, 6.925], [2.025, 8.46, 14.819], [4.729, 9.947, 11.387], [0.041, 7.511, 10.769], [3.45, 7.892, 14.272], [9.237, 1.872, 13.714], [2.409, 2.052, 11.464], [7.106, 2.527, 10.232], [4.598, 0.019, 7.447], [3.506, 0.895, 5.146], [0.924, 6.164, 6.82], [7.426, 4.479, 6.202], [9.435, 8.549, 8.519], [1.994, 9.977, 15.377], [5.445, 9.048, 12.507], [1.912, 10.171, 6.75], [0.801, 6.593, 8.389], [9.848, 1.529, 6.153], [7.896, 1.556, 14.523], [7.224, 6.172, 10.476], [3.828, 8.836, 5.585], [9.665, 2.694, 10.262], [4.62, 3.964, 6.258], [9.857, 6.054, 13.332], [5.617, 5.942, 10.014], [9.956, 7.241, 9.284], [3.237, 8.404, 8.103], [0.792, 4.557, 15.03], [7.207, 7.266, 11.704], [5.356, 6.442, 13.379], [2.316, 0.638, 10.794], [7.57, 10.186, 7.402], [5.93, 3.005, 12.739], [2.565, 8.672, 6.629], [9.229, 0.995, 12.274], [9.697, 3.078, 6.56], [5.778, 2.506, 11.233], [3.699, 5.329, 15.116], [6.246, 7.723, 12.944], [2.15, 1.126, 6.028], [9.974, 0.565, 7.466], [9.91, 5.659, 6.436], [6.497, 2.114, 6.789], [4.805, 4.609, 9.335], [7.138, 0.727, 6.218], [9.764, 1.125, 10.714], [8.919, 4.444, 6.908], [8.658, 4.427, 8.526], [4.135, 9.626, 8.732], [8.322, 3.587, 9.938], [5.091, 9.198, 9.944], [3.803, 6.34, 13.867], [6.092, 4.233, 8.404], [0.687, 0.344, 10.606], [2.488, 2.455, 6.924], [8.942, 10.105, 8.284], [6.124, 3.7, 6.861], [1.508, 7.546, 6.146], [8.492, 1.073, 5.374], [7.899, 4.776, 10.974], [8.767, 0.22, 9.785], [0.965, 8.331, 13.615], [3.309, 4.565, 8.39], [6.03, 0.002, 5.273], [0.724, 1.404, 5.296], [4.673, 3.472, 10.465], [3.587, 2.739, 22.036], [5.337, 3.855, 22.318], [0.09, 5.266, 21.836], [5.33, 5.226, 23.787], [1.822, 6.677, 20.047], [7.23, 0.03, 19.708], [7.295, 5.65, 19.818], [7.09, 1.272, 23.427], [7.087, 0.016, 21.845], [3.986, 1.671, 18.508], [1.836, 10.476, 23.799], [5.362, 3.16, 18.203], [7.084, 7.99, 22.028], [5.292, 9.712, 20.136], [1.836, 9.308, 20.137], [8.849, 9.38, 20.182], [1.775, 7.934, 18.352], [3.405, 0.105, 19.734], [0.134, 5.413, 19.665], [1.91, 2.789, 18.456], [3.575, 5.266, 21.836], [8.714, 2.767, 18.672], [8.84, 3.854, 22.321], [8.833, 5.229, 23.788], [6.802, 1.789, 18.642], [5.212, 4.067, 20.048], [8.842, 10.477, 23.797], [5.337, 10.477, 23.8], [5.334, 9.107, 22.328], [3.55, 5.538, 19.71], [3.584, 0.015, 21.844], [0.472, 9.465, 17.963], [0.089, 2.739, 22.038], [3.58, 6.517, 23.421], [1.837, 3.857, 22.324], [10.448, 0.064, 19.634], [0.088, 0.017, 21.84], [0.083, 7.991, 22.031], [5.341, 2.419, 23.847], [1.829, 7.67, 23.851], [8.807, 4.098, 20.236], [5.527, 6.645, 19.728], [1.661, 1.314, 19.781], [3.588, 1.27, 23.427], [7.237, 4.428, 18.186], [8.965, 6.58, 19.588], [3.908, 1.876, 14.857], [1.84, 2.419, 23.854], [5.335, 7.667, 23.849], [0.756, 6.18, 17.899], [0.009, 1.303, 14.545], [7.082, 6.52, 23.416], [8.864, 1.404, 20.116], [7.08, 5.265, 21.832], [7.177, 9.168, 15.992], [8.835, 9.107, 22.324], [0.089, 1.268, 23.428], [5.817, 3.512, 16.252], [6.403, 7.281, 16.644], [0.173, 0.265, 16.261], [7.091, 2.74, 22.034], [8.83, 7.669, 23.848], [9.084, 9.608, 15.683], [1.942, 4.114, 20.18], [1.833, 9.107, 22.324], [3.582, 7.99, 22.037], [9.717, 1.18, 17.826], [3.361, 4.227, 17.987], [1.834, 5.227, 23.798], [8.838, 2.42, 23.854], [6.958, 9.397, 18.063], [0.083, 6.521, 23.421], [2.064, 5.518, 16.37], [8.632, 4.912, 15.438], [9.578, 3.434, 13.411], [1.76, 1.584, 16.893], [3.529, 6.86, 18.109], [6.809, 5.334, 16.129], [1.029, 6.669, 12.32], [5.235, 8.132, 18.284], [5.709, 10.478, 15.777], [2.326, 3.056, 13.551], [8.389, 6.704, 9.474], [7.214, 8.214, 14.137], [1.729, 7.608, 16.167], [5.355, 0.927, 11.293], [5.913, 2.044, 14.582], [9.255, 8.89, 12.968], [3.631, 0.486, 16.3], [3.496, 9.495, 17.992], [0.069, 3.687, 18.382]]}, "structure_after_r2SCAN": {"cell_angstrom": [10.5, 10.5, 29.0], "elements": "O Si O O O Si Si Si Si O O Si O O O O Si O O O O O O Si O Si O O O O O Si O O O O Si O O Si O O Si O Si Si O O O Si Si Si Si O Si Si O Si O O O Si Si O O O O O O O O O O Hf O O O Hf Hf Hf O O O Hf O O O O Hf Hf Hf Hf O Hf Hf O O O O O Hf Hf O O O Hf Hf Hf O O O O O O O Hf O O O O O O O Hf O O Hf Hf Hf O O Hf O O O O Hf O O O O O O Hf In O O O O In In In O Sr O O O O In Sr In O O", "tags": "1001110111111100000110001101011101111010101110000101000111010000011100012222111221212111111121221122212122212222111211122112121221112211221122121111111111111111111", "positions_angstrom": [[3.162, 10.032, 11.732], [4.524, 10.298, 5.809], [1.972, 4.996, 6.355], [3.068, 0.23, 9.365], [2.977, 5.692, 12.405], [9.927, 4.74, 14.153], [3.104, 3.962, 6.925], [2.157, 8.324, 14.583], [4.752, 9.954, 11.378], [0.032, 7.466, 10.718], [3.578, 7.747, 14.053], [9.354, 1.821, 13.65], [2.4, 2.081, 11.357], [7.134, 2.489, 10.139], [4.598, 0.019, 7.447], [3.506, 0.895, 5.146], [0.924, 6.164, 6.82], [7.426, 4.479, 6.202], [9.435, 8.549, 8.519], [2.144, 9.852, 15.104], [5.475, 9.031, 12.478], [1.912, 10.171, 6.75], [0.801, 6.593, 8.389], [9.848, 1.529, 6.153], [8.067, 1.513, 14.549], [7.22, 6.16, 10.366], [3.828, 8.836, 5.585], [9.682, 2.684, 10.244], [4.62, 3.964, 6.258], [9.957, 5.95, 13.082], [5.594, 5.962, 9.968], [9.947, 7.219, 9.235], [3.237, 8.404, 8.103], [0.932, 4.515, 14.786], [7.258, 7.326, 11.518], [5.515, 6.368, 13.202], [2.322, 0.634, 10.766], [7.57, 10.186, 7.402], [6.111, 2.997, 12.66], [2.565, 8.672, 6.629], [9.248, 0.942, 12.235], [9.697, 3.078, 6.56], [5.842, 2.496, 11.171], [3.825, 5.175, 14.845], [6.335, 7.709, 12.799], [2.15, 1.126, 6.028], [9.974, 0.565, 7.466], [9.91, 5.659, 6.436], [6.497, 2.114, 6.789], [4.8, 4.609, 9.323], [7.138, 0.727, 6.218], [9.783, 1.112, 10.687], [8.919, 4.444, 6.908], [8.658, 4.427, 8.526], [4.135, 9.626, 8.732], [8.334, 3.574, 9.913], [5.093, 9.199, 9.938], [3.945, 6.211, 13.615], [6.092, 4.233, 8.404], [0.697, 0.312, 10.601], [2.488, 2.455, 6.924], [8.942, 10.105, 8.284], [6.124, 3.7, 6.861], [1.508, 7.546, 6.146], [8.492, 1.073, 5.374], [7.861, 4.768, 10.923], [8.771, 0.204, 9.784], [1.09, 8.169, 13.402], [3.309, 4.565, 8.39], [6.03, 0.002, 5.273], [0.724, 1.404, 5.296], [4.713, 3.468, 10.457], [3.793, 2.598, 21.792], [5.543, 3.714, 22.073], [0.296, 5.124, 21.591], [5.536, 5.085, 23.542], [2.011, 6.524, 19.811], [7.436, -0.1, 19.474], [7.483, 5.5, 19.57], [7.296, 1.131, 23.183], [7.293, -0.125, 21.601], [4.185, 1.557, 18.36], [2.042, 10.335, 23.555], [5.556, 3.02, 17.984], [7.29, 7.848, 21.784], [5.496, 9.561, 19.897], [2.046, 9.148, 19.9], [9.056, 9.245, 19.94], [1.964, 7.799, 18.12], [3.6, -0.041, 19.498], [0.316, 5.261, 19.42], [2.125, 2.639, 18.238], [3.781, 5.125, 21.591], [8.908, 2.624, 18.429], [9.046, 3.713, 22.076], [9.039, 5.088, 23.543], [6.996, 1.65, 18.414], [5.429, 3.941, 19.821], [9.048, 10.336, 23.553], [5.543, 10.336, 23.556], [5.54, 8.966, 22.083], [3.742, 5.404, 19.471], [3.79, -0.126, 21.599], [0.689, 9.349, 17.731], [0.295, 2.598, 21.794], [3.786, 6.376, 23.177], [2.043, 3.716, 22.08], [10.648, -0.069, 19.396], [0.294, -0.124, 21.595], [0.289, 7.85, 21.787], [5.547, 2.278, 23.602], [2.035, 7.528, 23.606], [8.998, 3.95, 19.992], [5.727, 6.512, 19.482], [1.857, 1.158, 19.553], [3.794, 1.129, 23.183], [7.426, 4.285, 17.94], [9.154, 6.428, 19.359], [4.075, 1.709, 14.637], [2.046, 2.278, 23.61], [5.541, 7.526, 23.605], [0.937, 6.036, 17.668], [0.195, 1.308, 14.403], [7.288, 6.379, 23.172], [9.07, 1.271, 19.879], [7.286, 5.124, 21.587], [7.386, 9.062, 15.783], [9.041, 8.966, 22.079], [0.295, 1.127, 23.183], [5.953, 3.411, 16.038], [6.573, 7.175, 16.399], [0.36, 0.139, 16.035], [7.297, 2.599, 21.789], [9.036, 7.528, 23.604], [9.291, 9.501, 15.438], [2.153, 3.966, 19.948], [2.039, 8.966, 22.08], [3.788, 7.849, 21.792], [9.908, 1.039, 17.595], [3.557, 4.098, 17.752], [2.04, 5.086, 23.553], [9.044, 2.279, 23.61], [7.18, 9.266, 17.843], [0.289, 6.38, 23.176], [2.235, 5.406, 16.141], [8.824, 4.94, 15.305], [9.618, 3.373, 13.281], [1.984, 1.434, 16.681], [3.721, 6.736, 17.879], [6.944, 5.22, 15.887], [1.157, 6.513, 12.117], [5.437, 8.007, 18.04], [5.891, 10.336, 15.582], [2.441, 2.937, 13.481], [8.388, 6.658, 9.352], [7.372, 8.154, 13.943], [1.893, 7.497, 15.953], [5.387, 0.928, 11.281], [6.073, 1.924, 14.422], [9.394, 8.763, 12.682], [3.808, 0.293, 16.041], [3.688, 9.364, 17.747], [0.276, 3.53, 18.16]]}, "run_times": ["melt and quench of 2 cells with the learned potential PET-MAD, 64 runs (163 atoms): 2,027 to 4,912 s each on 4 vCPUs (AMD EPYC, Intel Xeon).", "r²SCAN relaxation, 127 runs (163 atoms): 136 to 1,043 s each on 16 vCPUs (AMD EPYC, Intel Xeon).", "HSE06 single point, 4 runs (163 atoms): 420 to 833 s each on 16 vCPUs (AMD EPYC, Intel Xeon)."]}